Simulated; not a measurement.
{"formula": "SrFe2O4", "space_group": "P2_1/c", "property": "electric field gradients and quadrupole couplings", "method": {"name": "r²SCAN+U (U = 2.5 eV on Fe)", "program": "dft", "known_error": "In our tests on 74 crystals, none a known magnet or with a U, 83 quadrupole couplings lay typically 10% from the measured ones, but small ones can be far off, and in four salts with nearly degenerate d orbitals Fe's Mössbauer splittings were mostly 1.6 to 3 times too large."}, "notes": ["The gradients are for atoms at rest. Vzz is the tensor's principal value of largest size. A coupling is the size of eQVzz/h, for the isotope's tabulated quadrupole moment Q (Stone, IAEA, INDC(NDS)-0833, 2021). A site's number counts its element's sites in the structure's order.", "The gradients are those of the magnetic state, whose order, uneven filling of the orbitals or slight distortion can give a site a gradient or an asymmetry that the structure's symmetry forbids. Where it makes a site's atoms differ, the largest is given. An NQR line leaves out the hyperfine field of that order, which would split it.", "The remaining notes are on the crystal's structure and ground state.", "In our tests on oxides, the gap in r²SCAN with a U missed measured ones by 0.5 eV on average, and was about as often too wide as too narrow.", "r²SCAN+U can choose the wrong magnetic order, or give one to a crystal that really has none."], "caution": "Some of these results are doubtful; see the notes after them.", "values": {"sites": {"Sr1": {"Vzz_1e21_V_per_m2": -3.66, "asymmetry": 0.54, "isotope": "87Sr", "quadrupole_coupling_size_MHz": 27.0, "highest_NQR_line_MHz": 4.39}, "Sr2": {"Vzz_1e21_V_per_m2": 6.4, "asymmetry": 0.51, "isotope": "87Sr", "quadrupole_coupling_size_MHz": 47.2, "highest_NQR_line_MHz": 7.7}, "Fe1": {"Vzz_1e21_V_per_m2": -4.35, "asymmetry": 0.49}, "Fe2": {"Vzz_1e21_V_per_m2": 4.35, "asymmetry": 0.97}, "Fe3": {"Vzz_1e21_V_per_m2": 3.14, "asymmetry": 0.67}, "Fe4": {"Vzz_1e21_V_per_m2": 3.15, "asymmetry": 0.4}, "O1": {"Vzz_1e21_V_per_m2": 3.16, "asymmetry": 0.78, "Vzz_axis": "at 37° to its shortest bond (to Fe)", "isotope": "17O", "quadrupole_coupling_size_MHz": 1.95, "highest_NQR_line_MHz": 0.536}, "O2": {"Vzz_1e21_V_per_m2": 2.91, "asymmetry": 0.85, "Vzz_axis": "at 35° to its shortest bond (to Fe)", "isotope": "17O", "quadrupole_coupling_size_MHz": 1.8, "highest_NQR_line_MHz": 0.488}, "O3": {"Vzz_1e21_V_per_m2": 3.31, "asymmetry": 0.79, "Vzz_axis": "at 32° to its shortest bond (to Fe)", "isotope": "17O", "quadrupole_coupling_size_MHz": 2.05, "highest_NQR_line_MHz": 0.562}, "O4": {"Vzz_1e21_V_per_m2": 3.47, "asymmetry": 0.45, "Vzz_axis": "at 34° to its shortest bond (to Fe)", "isotope": "17O", "quadrupole_coupling_size_MHz": 2.15, "highest_NQR_line_MHz": 0.621}, "O5": {"Vzz_1e21_V_per_m2": 3.07, "asymmetry": 0.52, "Vzz_axis": "at 36° to its shortest bond (to Fe)", "isotope": "17O", "quadrupole_coupling_size_MHz": 1.9, "highest_NQR_line_MHz": 0.543}, "O6": {"Vzz_1e21_V_per_m2": 4.32, "asymmetry": 0.36, "Vzz_axis": "along a", "isotope": "17O", "quadrupole_coupling_size_MHz": 2.67, "highest_NQR_line_MHz": 0.783}, "O7": {"Vzz_1e21_V_per_m2": 4.1, "asymmetry": 0.93, "Vzz_axis": "at 26° to its shortest bond (to Fe)", "isotope": "17O", "quadrupole_coupling_size_MHz": 2.54, "highest_NQR_line_MHz": 0.68}, "O8": {"Vzz_1e21_V_per_m2": -3.11, "asymmetry": 0.99, "isotope": "17O", "quadrupole_coupling_size_MHz": 1.93, "highest_NQR_line_MHz": 0.51}}}, "structure": {"cell": {"a": 8.098, "b": 10.903, "c": 12.066, "beta": 130.72}, "sites": [["Sr", "4e", 0.2087, 0.1546, 0.2055], ["Sr", "4e", 0.228, 0.6075, 0.2341], ["Fe", "4e", 0.1631, 0.1129, 0.9068], ["Fe", "4e", 0.2529, 0.6143, 0.931], ["Fe", "4e", 0.3432, 0.1385, 0.5671], ["Fe", "4e", 0.3923, 0.6356, 0.5923], ["O", "4e", 0.0783, 0.5296, 0.7527], ["O", "4e", 0.0957, 0.2404, 0.4512], ["O", "4e", 0.1767, 0.7165, 0.4121], ["O", "4e", 0.2482, 0.5199, 0.0585], ["O", "4e", 0.304, 0.0248, 0.0809], ["O", "4e", 0.332, 0.1153, 0.8519], ["O", "4e", 0.4568, 0.1345, 0.4763], ["O", "4e", 0.4675, 0.7232, 0.7531]], "relaxed_in": "r²SCAN+U (U = 2.5 eV on Fe)", "starting_structure": "a measured one from the Crystallography Open Database"}, "ground_state": {"method": "r²SCAN+U", "program": "dft", "energy_above_hull_meV_per_atom": 2, "magnetic_order": "antiferromagnetic"}, "notes_on_the_results": {"notes": ["By Löwdin's projections, O4's p orbital along the axis of Vzz holds 1.67 electrons, and the two across it 1.73 each on average; O6's p orbital along the axis of Vzz holds 1.64 electrons, and the two across it 1.75 each on average; O7's p orbital along the axis of Vzz holds 1.64 electrons, and the two across it 1.75 each on average. These counts move charge from anions to cations, so they compare only between sites with like neighbours, and to about 0.03 electron. In our tests an imbalance of under 0.2 electron followed the gradient poorly.", "Where the asymmetry is near 1, Vzz's sign and axis say little."]}, "run_times": {"this_property": ["r²SCAN+U single point with electric field gradients (56 atoms, 54 k-points, spin-polarised): 4.2 min on 16 vCPUs (AMD EPYC).", "r²SCAN+U single point (56 atoms, 54 k-points, spin-polarised): 7.4 min on 16 vCPUs (AMD EPYC).", "Together these used 3.1 vCPU-hours."]}}